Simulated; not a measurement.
{"formula": "Ba3TiS5", "space_group": "I4/mcm", "property": "point defect", "of": {"defect": "K on Ba's site", "site": ["Ba", "8h", 0.1612, 0.6612, 0]}, "method": {"name": "r²SCAN+rVV10 supercell at one k-point, searched from several starting structures in PBEsol, corrected for its size, and set against HSE06's band edges", "program": "VASP 6.6.1, with our DFT code for the band edges and the permittivity, and pydefect 0.10.1 for the correction", "known_error": "Twenty-four acceptors' levels were 0.26 eV from measured ones on average, and mostly too deep, and localised holes were up to 0.8 eV too deep; formation energies were 0.5 eV off for Schottky and Frenkel pairs, nearly all in halides, and a like calculation of neutral oxygen vacancies was 0.8 eV off."}, "notes": ["Charges from +1 to −1 were calculated, in a supercell of 72 atoms whose images lie 11.9 Å apart. There, at one mean-value k-point, away from Γ, VASP relaxed eleven defect structures with PBEsol, and then, with r²SCAN+rVV10, the best at each charge that the defect held. A relaxation stops, often at its first step in the second functional, once it is predicted to gain under 4 meV more in the first or 8 meV in the second, and that gain is counted. One that runs out of steps may have up to 50 meV left. The size correction (after Kumagai and Oba) uses a static permittivity of 14 to 24 by axis. Of two sites it is on the one that is lowest at a charge of −1, by 0.03 eV in PBEsol. Its other charges were started only there, and on another site its levels may differ.", "The remaining notes are on the crystal's structure and ground state.", "The gap in r²SCAN+rVV10 is typically 20 to 30% too narrow, by our tests."], "caution": "Some of these results are doubtful; see the notes after them.", "structure": {"cell": {"a": 8.421, "c": 13.869}, "sites": [["Ba", "4a", 0, 0, 0.25], ["Ba", "8h", 0.1612, 0.6612, 0], ["Ti", "4b", 0, 0.5, 0.25], ["S", "4c", 0, 0, 0], ["S", "16l", 0.1492, 0.6492, 0.3478]], "relaxed_in": "r²SCAN+rVV10", "starting_structure": "a measured one from the Crystallography Open Database"}, "values": {"host_band_gap_eV": 2.21, "stable_charges": [1, 0, -1], "transition_levels": [{"charges": "+1/0", "above_valence_band_eV": null, "below_conduction_band_eV": null}, {"charges": "0/-1", "above_valence_band_eV": 0.34, "below_conduction_band_eV": 1.86, "kind": "hole localised at the defect"}], "formation_energy_with_fermi_level_at_valence_band_top_eV": {"+1": 0.48, "0": 0.57, "-1": 0.91}, "formation_energy_with_fermi_level_in_mid_gap_eV": -0.19, "growth_for_these_energies": {"favours_the_defect": "most", "chemical_potentials_from_elements_at_0_K_eV": {"K": -2.2, "Ba": -4.83}, "in_equilibrium_with": ["solid BaS₃ from the Materials Project", "solid K₂S₃ from the Materials Project", "solid K₂TiS₃ from the Materials Project"]}, "unpaired_electrons": {"+1": 0, "0": 1, "-1": 0}, "capture_of_a_carrier": {"charge_before": 0, "captures": "electron", "zero_phonon_line_eV": 1.86, "relaxation_energy_eV": 0.3, "mean_phonon_energy_meV": 23, "huang_rhys_factor": 12.9, "classical_barrier_to_nonradiative_capture_eV": 2.01, "emission_peak_if_radiative_eV": 1.56, "emission_width_at_300_K_eV": 0.3}}, "ground_state": {"method": "r²SCAN+rVV10", "program": "our DFT code", "energy_above_hull_meV_per_atom": 0, "magnetic_order": "none"}, "notes_on_the_results": {"notes": ["Aligned by the mean electrostatic potential, HSE06's valence-band top lies 0.33 eV below r²SCAN+rVV10's, and its conduction-band bottom 0.26 eV above r²SCAN+rVV10's, whose gap is 1.61 eV with the supercell's settings. Unless it is said below, a deep level stays put while those edges move, so its depth changes by that edge's shift.", "The level (+1/0) isn't settled, since if the localised hole comes out too deep, it comes out too near the valence band. The crossing (+1/−1) doesn't depend on that, and lies 0.21 eV above the valence-band top. At the level (0/−1) the hole is localised on and around one S (one with 5 Ba and 1 K neighbours). Its energy is taken from the orbital that it empties, in the distorted cell with that orbital filled, since r²SCAN would spread it out, and moves with the valence-band top from r²SCAN to HSE06.", "At a charge of −1, it has 8 S at 3.10 to 3.44 Å and 1 Ba at 3.74 Å, where Ba had 8 S at 3.09 to 3.36 Å and 1 Ba at 3.84 Å. At a charge of +1, it has 8 S at 3.06 to 3.64 Å and 1 Ba at 3.63 Å, where Ba had 8 S at 3.09 to 3.36 Å, and lies 0.3 Å off the site, and one S atom has moved 1.2 Å off its site, and two S have formed a bond of 2.09 Å. At a charge of 0 the defect has the localised hole. 40% of its orbital is on one S, with 33% on another S and 7% on one Ba, up to 5.8 Å away. The first S's 5 bonds to Ba, of 3.12 to 3.43 Å, change by between −0.05 and +0.12 Å, and its bond to K, of 3.21 Å, lengthens by 0.04 Å.", "At a charge of 0 the defect can capture an electron from the conduction-band bottom, which frees 1.86 eV. The atoms then move, by 3.3 amu^½ Å in mass-weighted distance, and give 0.30 eV to phonons, so the emission peaks at 1.56 eV. Of that relaxation, 0.16 eV is the correction for the cell's size, mostly for the ions' polarisation beyond it. The motion and its forces are only those within the cell. By the forces that set off that motion, the phonons' mean energy is 23 meV, and so the Huang–Rhys factor is 13. That makes the band 0.20 eV wide at half its height in the cold, and 0.30 eV at 300 K. The two states' parabolas cross 2.0 eV up, which is the classical barrier to capture without light. Any error in HSE06's gap passes into these energies. Stiff modes rule the phonons' mean energy, so the Huang–Rhys factor is a lower bound. In our tests in GaN, this method's emission peaks were 0.15 to 0.9 eV too low.", "These numbers aren't settled, and are only for information. Counted from the valence-band top, the runs put the level (+1/0) at 0.09 eV.", "With the Fermi level less than 1.29 eV below the conduction-band bottom its energy is below zero, so it would form until it had pushed the Fermi level back.", "The charge 0 is stable by only 0.13 eV, which is within this method's error, so it may not be stable at all. This K has no valence electron left to give once the defect's charge is −1, so at +1 the further holes are on the host's atoms. Only the nearest neighbours are listed, so longer bonds may be left out."]}, "run_times": {"this_property": ["Our DFT code, r²SCAN single point, 2 runs (18 atoms): 11 s (3×3×3 k-mesh) and 15 s (75 k-points) on 4 vCPUs (AMD EPYC).", "Our DFT code, r²SCAN single point with band energies (18 atoms, 3×3×3 k-mesh, bands at 38 k-points): 11 s on 16 vCPUs (AMD EPYC).", "Our DFT code, r²SCAN single point with band energies, 2 runs (18 atoms): 17 s (75 k-points, bands at 4 k-points) and 19 s (3×3×3 k-mesh, bands at 17 k-points) on 4 vCPUs (AMD EPYC).", "Our DFT code, HSE06 single point with band energies (18 atoms, 3×3×3 k-mesh, bands at 3 k-points): 1.9 min on 16 vCPUs (AMD EPYC).", "Our DFT code, r²SCAN DFPT Γ-point phonons, permittivity and Born charges with their ground state (18 atoms, 32 k-points, further k-points of its own for the field's response): 56 s on 16 vCPUs (AMD EPYC).", "pydefect, finite-size charge corrections, 19 runs: 3 to 5 s each on 4 vCPUs (AMD EPYC), summing to 68 s.", "Its runs, timed or not, include those on the perfect crystal, and any on an element, but not those behind its hull of competing phases."]}}